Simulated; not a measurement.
{"formula": "AgSO3F", "space_group": "P2_1", "property": "large polarons", "method": {"name": "r²SCAN, by Fröhlich's model and Feynman's solution of it, from the band masses, the Born charges and the vibrations at Γ", "program": "dft", "known_error": "In our tests on six simple semiconductors and halides, the electrons' coupling lay within 20% of the value that follows from measurements in five (listed by Devreese, arXiv:cond-mat/0004497) and was half of it in CuCl (whose measured phonon we took from memory), and holes, edges of d or f bands and compounds of Pb, Bi or Po weren't tested."}, "notes": ["Masses are in electron masses, at the polar phonons' energy from each band edge, and α is the Fröhlich coupling. The model leaves out short-range forces, which can trap a carrier whatever its α.", "Here k is in the reciprocal vectors of the cell that is given.", "The remaining notes are on the crystal's structure and ground state.", "r²SCAN puts Cu's and Ag's filled d levels too high, so such a compound's gap is typically 0.8 to 1.5 eV too narrow, and can close."], "caution": "Some of these results are doubtful; see the notes after them.", "structure": {"cell": {"a": 5.402, "b": 8.205, "c": 7.57, "beta": 94.94}, "sites": [["Ag", "2a", 0.2074, 0, 0.1942], ["Ag", "2a", 0.2076, 0.5253, 0.2227], ["S", "2a", 0.2742, 0.2844, 0.6511], ["S", "2a", 0.3231, 0.7619, 0.8228], ["O", "2a", 0.0593, 0.2676, 0.7523], ["O", "2a", 0.2156, 0.6151, 0.8896], ["O", "2a", 0.2201, 0.9144, 0.8791], ["O", "2a", 0.2632, 0.4164, 0.5261], ["O", "2a", 0.4067, 0.2599, 0.1705], ["O", "2a", 0.488, 0.7646, 0.2457], ["F", "2a", 0.2396, 0.7582, 0.6177], ["F", "2a", 0.2587, 0.1233, 0.5315]], "relaxed_in": "r²SCAN", "starting_structure": "a calculated one from the Materials Project"}, "values": {"electron_frohlich_coupling": 3.76, "electron_polaron_binding_meV": 117, "electron_polaron_mass_m_e": 1.3, "hole_frohlich_coupling": 12.2, "hole_polaron_binding_meV": null, "hole_polaron_mass_m_e": null, "mean_longitudinal_polar_phonon_meV": 29}, "ground_state": {"method": "r²SCAN", "program": "dft", "energy_above_hull_meV_per_atom": 0, "magnetic_order": "none"}, "notes_on_the_results": {"notes": ["ε∞ is 2.64 and ε₀ is 5.96, and 1/ε∞ − 1/ε₀, as a mean over directions, is 0.212. The longitudinal polar modes that screen most lie between 11 and 159 meV. One mean stands for them only roughly.", "Electrons, at Γ: the conductivity mass is 0.53, and α uses ⟨√m⟩² = 0.54. Summed over the polar modes, α is 3.76, and with a mean phonon of 29 meV the length √(ħ/2mω) is 15.6 Å. The polaron is bound by 117 meV, and its mass is 1.3.", "Holes, at a point near k = (0.4, 0, 0.25): the conductivity mass is 4.4, and α uses ⟨√m⟩² = 5.6. Summed over the polar modes, α is 12.23, and with a mean phonon of 29 meV the length √(ħ/2mω) is 4.8 Å. The polaron is bound by 549 meV, and its mass is 3600. With the band's anisotropy, the coupling is taken to add to the polaron's mass as α = 15.04 would in a round band. By direction and band, the masses run from about 2.1 to 22 or more, so one mass stands for them only roughly. The polaron's binding and mass count as no value, since so strongly coupled a carrier may well trap itself and hop, which a large polaron's model doesn't describe."]}, "run_times": {"this_property": ["r²SCAN DFPT Γ-point phonons, permittivity and Born charges with their ground state (24 atoms, 36 k-points, further k-points of its own for the field's response): 7 s on one H100 GPU.", "r²SCAN single point with band energies, 2 runs (24 atoms, 36 k-points): 39 s (bands at 105 k-points) and 66 s (bands at 196 k-points) on 16 vCPUs (Intel Xeon).", "Together these used 28 vCPU-minutes and 7 s of an H100."]}}